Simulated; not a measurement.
{"formula": "Tl2MnNp2Se6", "space_group": "C2/m", "property": "electric field gradients and quadrupole couplings", "method": {"name": "r²SCAN+rVV10", "program": "dft", "known_error": "In our tests on 74 crystals, none a known magnet or with a U, 83 quadrupole couplings lay typically 10% from the measured ones, but small ones can be far off, and in four salts with nearly degenerate d orbitals Fe's Mössbauer splittings were mostly 1.6 to 3 times too large."}, "notes": ["The gradients are for atoms at rest. Vzz is the tensor's principal value of largest size. A coupling is the size of eQVzz/h, for the isotope's tabulated quadrupole moment Q (Stone, IAEA, INDC(NDS)-0833, 2021). A site's number counts its element's sites in the structure's order.", "Spin–orbit coupling is left out, which can move the gradients at and beside Tl and Np. In our tests it moved some heavy elements' by next to nothing, and Bi's in Bi₂Se₃ by over half.", "We haven't compared a gradient at Tl with measurement, so the known error doesn't cover it.", "The remaining notes are on the crystal's structure and ground state.", "A partly filled 5f shell has several states in r²SCAN, and a calculation can end in one that is up to 0.1 eV per atom above the lowest, with another gap and another ranking of the magnetic orders.", "The ground state's moments on neptunium are the spins alone, without the orbital moments that spin–orbit coupling brings. The real moments on neptunium, and their order, may be quite different, or they may vanish.", "r²SCAN puts the filled 5f levels of neptunium too high and the empty ones too low, so the real gap may be much wider than r²SCAN's.", "r²SCAN+rVV10 can choose the wrong magnetic order, or give one to a crystal that really has none."], "caution": "The crystal's structure or ground state is in some doubt; see the notes after the results.", "structure": {"cell": {"a": 7.016, "b": 12.117, "c": 8.056, "beta": 106.96}, "sites": [["Tl", "4g", 0, 0.168, 0], ["Mn", "2c", 0, 0, 0.5], ["Np", "4h", 0, 0.3332, 0.5], ["Se", "4i", 0.2555, 0, 0.301], ["Se", "8j", 0.2326, 0.1641, 0.7032]], "relaxed_in": "r²SCAN+rVV10", "starting_structure": "a calculated one from the Alexandria database"}, "values": {"sites": {"Tl": {"Vzz_1e21_V_per_m2": -6.9, "asymmetry": 0.23}, "Mn": {"Vzz_1e21_V_per_m2": -1.47, "asymmetry": 0.45, "Vzz_axis": "towards a neighbouring Se", "isotope": "55Mn", "quadrupole_coupling_size_MHz": 11.7, "highest_NQR_line_MHz": 3.4}, "Np": {"Vzz_1e21_V_per_m2": null}, "Se1": {"Vzz_1e21_V_per_m2": -3.29, "asymmetry": 0.56}, "Se2": {"Vzz_1e21_V_per_m2": 6.75, "asymmetry": 0.71}}}, "ground_state": {"method": "r²SCAN+rVV10", "program": "dft", "energy_above_hull_meV_per_atom": 52, "magnetic_order": "antiferromagnetic"}, "notes_on_the_results": {"notes": ["In 10²¹ V/m², Vzz comes out as +8.29 (asymmetry 0.22) at Np. That isn't given as a value, since the f shell may be partly filled, and this calculation can't be relied on for which of its orbitals are filled.", "By Löwdin's projections, Mn's d orbitals hold 5.33 electrons, and dxy + dx²−y² − (dxz + dyz)/2 − dz² is −0.02, with z along the axis of Vzz. These counts move charge from anions to cations, so they compare only between sites with like neighbours, and to about 0.03 electron. A positive imbalance makes Vzz more positive, but uneven p orbitals, which aren't counted, often outweigh it.", "The gradients are those of the magnetic state, whose order, uneven filling of the orbitals or slight distortion can give a site a gradient or an asymmetry that the structure's symmetry forbids. Where it makes a site's atoms differ, the largest is given. Vzz runs from +6.45 to +6.75 at Se2. An NQR line leaves out the hyperfine field of that order, which would split it.", "The remaining notes are on the crystal's structure and ground state.", "The ground state's band edges weren't searched for again with spin–orbit coupling, so its gap with that may be too wide."]}, "run_times": {"this_property": ["r²SCAN+rVV10 single point with electric field gradients (22 atoms, 72 k-points, spin-polarised): 2.5 min on 16 vCPUs (Intel Xeon).", "r²SCAN+rVV10 single point (22 atoms, 72 k-points, spin-polarised): 81 s on 16 vCPUs (AMD EPYC).", "Together these used 61 vCPU-minutes."]}}